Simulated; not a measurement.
{"formula": "Ca5MgTe6", "space_group": "C2/m", "property": "self-trapping of a carrier as a small polaron", "of": {"carrier": "electron"}, "method": {"name": "r²SCAN+rVV10 supercell at one k-point, searched from several distortions in PBEsol, with the carrier's self-interaction avoided by taking its energy from an orbital of the distorted, neutral cell and its forces from a run with a twentieth of it", "program": "VASP 6.6.1, with our DFT code for the permittivities", "known_error": "In 34 cases in oxides and halides, of which only three were free holes, it agreed with measurement on whether a carrier traps itself."}, "notes": ["A starting distortion around a single atom was calculated for Ca, and for no other element.", "Only a few of the crystal's bonds and sites were distorted, so a trap elsewhere isn't ruled out.", "The values leave out spin–orbit coupling.", "The remaining notes are on the crystal's structure and ground state.", "The gap in r²SCAN+rVV10 is typically 20 to 30% too narrow, by our tests.", "With spin–orbit coupling a gap in r²SCAN+rVV10 is usually too narrow, so it needn't be nearer the real one than the gap without."], "structure": {"cell": {"a": 7.693, "b": 13.328, "c": 7.691, "beta": 109.49}, "sites": [["Ca", "2a", 0, 0, 0], ["Ca", "4g", 0, 0.3307, 0], ["Ca", "4h", 0, 0.166, 0.5], ["Mg", "2d", 0, 0.5, 0.5], ["Te", "4i", 0.2592, 0, 0.7438], ["Te", "8j", 0.2425, 0.3384, 0.7435]], "relaxed_in": "r²SCAN+rVV10", "starting_structure": "a calculated one from the Alexandria database"}, "values": {"trapping_energy_eV": 0.0}, "ground_state": {"method": "r²SCAN+rVV10", "program": "our DFT code", "energy_above_hull_meV_per_atom": 21, "magnetic_order": "none"}, "repeats": [{"of": "the study of self-trapping", "report": ["Self-trapping wasn't repeated, since no localised state was found."]}], "notes_on_the_results": {"notes": ["The supercell has 48 atoms, and its images lie 11.8 Å apart. In that cell, at one mean-value k-point, away from Γ, VASP relaxed three starting distortions with PBEsol, in which none bound the electron, and then the likeliest of them with r²SCAN+rVV10. In r²SCAN+rVV10, at that k-point, the undistorted cell's lowest empty orbital is 80% on Ca and 17% on Te, counting only what lies within spheres about the atoms, which would miss much of it if it is s-like.", "No self-trapped electron was found. From the likeliest starting structure it spread too far to count as localised in both functionals, even when the forces that it exerts on the atoms were artificially increased. So the trapping energy is given as 0. A large polaron, wider than the cell, isn't ruled out."]}, "run_times": {"this_property": ["Our DFT code, r²SCAN single point, 2 runs (12 atoms): 12 s (3×3×3 k-mesh) and 20 s (5×5×5 k-mesh) on 4 vCPUs (AMD EPYC).", "Our DFT code, r²SCAN single point with band energies (12 atoms, 3×3×3 k-mesh, bands at 73 k-points): 13 s on 16 vCPUs (AMD EPYC).", "Our DFT code, r²SCAN single point with band energies, 2 runs (12 atoms, 3×3×3 k-mesh): 17 s (bands at 23 k-points) and 18 s (bands at 32 k-points) on 4 vCPUs (AMD EPYC).", "Our DFT code, r²SCAN DFPT Γ-point phonons, permittivity and Born charges with their ground state (12 atoms, 36 k-points, further k-points of its own for the field's response): 73 s on 16 vCPUs (AMD EPYC)."]}}